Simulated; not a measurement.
{"what": "The passage of one Ti atom through monolayer 1H-MoS₂ with one S vacancy in the upper face, at 6% biaxial tension.", "series": ["Metals through monolayer 1H-MoS₂ with one S vacancy in the upper face, at 6% biaxial tension (the metal changes)", "Ti through monolayer 1H-MoS₂ with one S vacancy in the upper face, under biaxial tension (the strain changes)"], "method": "Plane-wave PAW DFT in our DFT code, with a smooth cutoff about 450 eV, Gaussian smearing of 0.01 eV, a dipole correction and a search for lower electronic states at each minimum and top. Structures, and every value that names no other method, are from r²SCAN+rVV10 on Γ alone, at its own lattice constant. The values of HSE06+rVV10, rev-vdW-DF2, RPBE are single points at those structures, and not their own minima or saddles. HSE06's rVV10 has our DFT code's own fitted damping. RPBE has no dispersion. Each value under energies includes the change that r²SCAN+rVV10 gave on a Γ-centred 3×3 k-mesh. The periodic cell is neutral, with one guest, and the sheet free-standing, with no substrate, metal film or field. Energies are static, with no zero-point or thermal terms, and with collinear spin and no spin–orbit coupling.", "search": "The learned potential PET-MAD-S 1.6 proposed the structures: it dropped the atom on up to ten spots of each face (or of one, where they're alike) and put it at 16 random places in the sheet, all within 2.5 Å of the defect's middle, and relaxed 14 ways through, of which 1 had its minima relaxed in DFT. The minima and tops given here were then relaxed in r²SCAN+rVV10, with every atom free and the cell fixed, the tops by a climbing elastic band. The atom was also dropped into the widest channel in r²SCAN+rVV10 itself. The path is the lowest over all those hops, which may be joined through copies by symmetry. Hops that looked far lower than the highest weren't climbed. No search was made for a path on which one of the sheet's atoms goes on in the guest's place, so a lower route may exist. Bands were split at their relaxed dips, which then count as stops. The landings and the path were chosen on the coarser k-mesh. In choosing the deepest minimum, one more within 0.15 eV of the lowest was also compared on the finer one.", "lab_check": "The barriers are unchecked, as we found no measured one for a metal's passage through a known opening. Against related measurements, mostly on supported sheets or bulk crystals, r²SCAN+rVV10 missed two of our marks. Taking a top under the free atom's energy plus 0.3 eV as passable, it gave 4 of 5 reported outcomes (3 of them inferred with DFT's help), but not the only one that was blocked, Au at bilayer silica. For K on graphene it gave a binding 46% (0.46 eV) stronger, and a height just over 7% lower, than those on graphite, against marks of 25% and 7%. It met our marks on 6 bond lengths in graphene's holes (1.2% off on average; 4 are EXAFS fits of N-doped carbon powders) and on adatoms' sites and magnetism (5 of 6 right, but not Co's site).", "known_errors": "The search can miss a lower path or minimum. A second one, with other random starts and twice the effort, moved 5 of 58 random cases' barriers by over 0.1 eV: one down by 0.4 eV (53%), and four up by 8 to 14%. Another learned potential led DFT to a barrier over 0.1 eV lower in 2 of 27 (by 4 to 5%), and to such a deeper minimum in 1 of 28 (by 7% of its binding). Cells about twice as large moved 10 barriers by 0.05 eV on average (1.5% of their mean, but 45% of the smallest), and their binding energies by up to 7%, though the cases that depend most on the k-mesh weren't among them. In 4 cases VASP, on the same structures, differed by up to 0.02 eV in the barrier (at most 8%) and up to 0.13 eV in the binding energy (29% of that one).", "definitions": "A minimum counts if the guest has pulled none of the sheet's atoms from its place and lies within 3.3 Å of the defect's axis, or else only where no other was found. A landing is the lowest such one that an atom dropped from that side relaxed into, which can lie within the sheet, or at which the proposed paths stopped at over 2.1 Å from the middle on that side, if the way from there has the same top. A barrier is the path's top over that landing, so it leaves out the energy to get away again afterwards. The binding energy is the free atom's and the empty sheet's, less that of the deepest minimum that counts, which needn't lie on the path. A height is over the sheet's middle plane, as that lies about the atom. The solid metal is hcp Ti. Where the atom slides on from such a landing, over humps of under 0.1 eV, to a minimum that still lies over 0.2 Å on its side, that is the landing instead.", "empty_sheet": {"cell": "Mo27S53", "unstrained_lattice_constant_A": 3.172, "faces_are_alike": false, "widest_straight_channel_radius_to_the_nuclei_A": 1.95, "cell_moment_muB": {"r²SCAN+rVV10": 2.0, "HSE06+rVV10": 2.0, "rev-vdW-DF2": 2.0, "RPBE": 2.0}, "highest_filled_and_lowest_empty_level_from_the_upper_vacuum_eV": {"r²SCAN+rVV10": [-5.76, -5.29], "HSE06+rVV10": [-6.08, -5.24]}, "about": "This is the lowest form that was found from starts near the plain cut. One whose atoms have hopped to other sites could be lower.", "largest_move_as_the_opening_relaxed_A": 0.72}, "free_atom_moment_muB": {"r²SCAN+rVV10": 4.0, "HSE06+rVV10": 2.0, "rev-vdW-DF2": 3.47, "RPBE": 3.67}, "outcome": "From above the atom can stop at a height of 1.2 Å, but a way that never rises more than 0.1 eV above that leads on to a minimum that is 0.06 eV lower, in r²SCAN+rVV10 on the coarser k-mesh, if the spin changes freely. So that minimum is taken as the landing. In r²SCAN+rVV10 the cell's moment is 0 μB at the upper landing and 2 at the top, so the barrier assumes that the spin changes freely on the way. In r²SCAN+rVV10 the opening holds the atom 2.0 eV more tightly than the perfect sheet does, so getting away costs more than passing.", "energies": {"barrier_from_above_eV": {"r²SCAN+rVV10": 0.93, "HSE06+rVV10": 0.59, "rev-vdW-DF2": 1.21, "RPBE": 1.26}, "barrier_from_below_eV": {"r²SCAN+rVV10": 0.83, "HSE06+rVV10": 0.59, "rev-vdW-DF2": 1.0, "RPBE": 1.03}, "binding_energy_eV": {"r²SCAN+rVV10": 5.45, "HSE06+rVV10": 5.16, "rev-vdW-DF2": 6.15, "RPBE": 5.37}, "top_over_the_free_atom_eV": {"r²SCAN+rVV10": -4.52, "HSE06+rVV10": -4.57, "rev-vdW-DF2": -4.94, "RPBE": -4.11}, "deepest_minimum_over_the_solid_metal_eV": {"r²SCAN+rVV10": -0.57}, "top_over_the_solid_metal_eV": {"r²SCAN+rVV10": 0.36}, "deepest_minimum_over_an_adatom_on_the_perfect_sheet_eV": {"r²SCAN+rVV10": -2.02, "HSE06+rVV10": -1.42, "rev-vdW-DF2": -2.84, "RPBE": -2.69}, "top_over_an_adatom_on_the_perfect_sheet_eV": {"r²SCAN+rVV10": -1.08, "HSE06+rVV10": -0.83, "rev-vdW-DF2": -1.63, "RPBE": -1.43}}, "agreement": {"barrier_from_above": "The 4 functionals span 0.67 eV (72% of r²SCAN+rVV10's value), and agree on the sign.", "binding_energy": "The 4 functionals span 0.99 eV (18% of r²SCAN+rVV10's value), and agree on the sign.", "top_over_the_free_atom": "The 4 functionals span 0.83 eV (18% of r²SCAN+rVV10's value), and agree on the sign."}, "rates": {"about": "log₁₀ of the passages a second of an atom at the upper landing, by Arrhenius's law with an assumed, and not calculated, attempt frequency of 10¹³ per second. It leaves out getting away on the far side, and the atom's leaving by easier ways.", "at_100_C": {"r²SCAN+rVV10": 0.4, "HSE06+rVV10": 5.0, "rev-vdW-DF2": -3.3, "RPBE": -4.0, "spread_in_decades": 9.0}, "at_400_C": {"r²SCAN+rVV10": 6.0, "HSE06+rVV10": 8.6, "rev-vdW-DF2": 3.9, "RPBE": 3.6, "spread_in_decades": 5.0}}, "landing_from_above": {"height_A": 1.08, "nearest_neighbours_A": {"S": [2.49], "Mo": [2.6, 2.6, 2.6]}, "guest_hirshfeld_moment_muB": 0.0, "guest_bader_charge_e": 1.24, "largest_move_of_a_sheet_atom_A": 0.4, "cell_moment_muB": {"r²SCAN+rVV10": 0.0, "HSE06+rVV10": 0.0, "rev-vdW-DF2": 0.0, "RPBE": 0.0}, "highest_filled_and_lowest_empty_level_from_the_upper_vacuum_eV": {"r²SCAN+rVV10": [-5.56, -5.1], "HSE06+rVV10": [-5.84, -5.04]}}, "landing_from_below": {"height_A": -1.38, "nearest_neighbours_A": {"S": [2.48, 2.62, 2.62], "Mo": [2.57, 2.57, 3.09]}, "guest_hirshfeld_moment_muB": 0.07, "guest_bader_charge_e": 1.3, "largest_move_of_a_sheet_atom_A": 1.9, "cell_moment_muB": {"r²SCAN+rVV10": 2.0, "HSE06+rVV10": 2.0, "rev-vdW-DF2": 2.0, "RPBE": 2.0}, "highest_filled_and_lowest_empty_level_from_the_upper_vacuum_eV": {"r²SCAN+rVV10": [-5.74, -5.42], "HSE06+rVV10": [-6.09, -5.36]}}, "top_of_the_path": {"height_A": 1.09, "nearest_neighbours_A": {"S": [2.32, 2.49, 2.49], "Mo": [2.43, 3.24, 3.25]}, "guest_hirshfeld_moment_muB": 0.37, "guest_bader_charge_e": 1.4, "sheet_bonds_opened": ["Mo–S from 2.34 to 3.19 Å"], "largest_move_of_a_sheet_atom_A": 1.02, "cell_moment_muB": {"r²SCAN+rVV10": 2.0, "HSE06+rVV10": 2.0, "rev-vdW-DF2": 2.0, "RPBE": 2.0}, "highest_filled_and_lowest_empty_level_from_the_upper_vacuum_eV": {"r²SCAN+rVV10": [-5.65, -5.25], "HSE06+rVV10": [-5.96, -5.23]}, "energy_of_bending_the_sheet_alone_eV": 1.55}, "path": {"about": "From above to below, in r²SCAN+rVV10, without the finer mesh. Energies count from the landing from above, and the images' include the smearing's entropy.", "steps": [{"minimum_eV": 0.0, "height_A": 1.08, "nearest_neighbours_A": {"S": [2.49], "Mo": [2.6, 2.6, 2.6]}}, {"hop": "climbed", "top_eV": 0.88, "images_height_A": [1.08, 1.14, 1.23, 1.09, 0.74, 0.44, 0.2, -0.02], "images_eV": [0.0, 0.18, 0.44, 0.88, 0.82, 0.86, 0.62, 0.35], "images_cell_moment_muB": [0.0, 0.0, 2.0, 2.0, 2.0, 2.0, 2.0, 2.0]}, {"minimum_eV": 0.35, "height_A": -0.02, "nearest_neighbours_A": {"S": [2.3, 2.46, 2.48, 2.48, 2.59], "Mo": [2.48, 2.67, 2.84]}}, {"hop": "climbed", "top_eV": 0.52, "images_height_A": [-0.02, -0.03, -0.08, 0.0, -0.05, -0.08, -0.08, -0.06], "images_eV": [0.35, 0.37, 0.45, 0.52, 0.48, 0.4, 0.36, 0.35], "images_cell_moment_muB": [2.0, 2.0, 2.0, 2.0, 2.0, 2.0, 2.0, 2.0]}, {"minimum_eV": 0.35, "height_A": -0.06, "nearest_neighbours_A": {"S": [2.3, 2.46, 2.48, 2.48, 2.58], "Mo": [2.48, 2.67, 2.84]}}, {"hop": "climbed", "top_eV": 0.86, "images_height_A": [-0.06, -0.11, -0.39, -0.56, -0.89], "images_eV": [0.35, 0.49, 0.79, 0.86, 0.79], "images_cell_moment_muB": [2.0, 2.0, 2.0, 2.0, 2.0]}, {"minimum_eV": 0.79, "height_A": -0.89, "nearest_neighbours_A": {"S": [2.3, 2.57, 2.58], "Mo": [2.55, 3.09, 3.1]}}, {"hop": "climbed", "top_eV": 0.88, "images_height_A": [-0.82, -1.24, -1.38, -1.28, -1.31], "images_eV": [0.8, 0.88, 0.43, 0.18, 0.0], "images_cell_moment_muB": [2.0, 2.0, 2.0, 0.0, 0.0]}, {"minimum_eV": 0.0, "height_A": -1.31, "nearest_neighbours_A": {"S": [2.49], "Mo": [2.6, 2.6, 2.6]}}, {"hop": "climbed", "top_eV": 0.13, "images_height_A": [-1.31, -1.31, -1.31, -1.33, -1.38], "images_eV": [0.0, 0.01, 0.05, 0.13, 0.06], "images_cell_moment_muB": [0.0, 0.0, 0.0, 2.0, 2.0]}, {"minimum_eV": 0.06, "height_A": -1.38, "nearest_neighbours_A": {"S": [2.48, 2.62, 2.62], "Mo": [2.57, 2.57, 3.09]}}], "crosses_this_far_from_the_axis_A": 2.0}, "structures": {"about": "Cartesian positions in Å, from r²SCAN+rVV10, of the guest and of 24 of the sheet's atoms about its way.", "cell": [[15.132, 8.737, 0.0], [-15.132, 8.737, 0.0], [0.0, 0.0, 17.0]], "empty": ["Mo 3.39 -1.95 -0.01", "Mo 1.92 1.11 -0.10", "S 3.41 0.02 1.49", "S 3.48 -0.01 -1.54", "Mo 5.11 0.97 0.00", "Mo -1.92 1.11 -0.10", "S 0.00 0.00 -0.84", "Mo -3.39 3.94 0.00", "S -1.72 2.94 1.49", "S -1.73 3.02 -1.54", "Mo 0.00 3.91 -0.01", "S 1.72 2.94 1.49", "S 1.73 3.02 -1.54", "Mo 3.39 3.94 0.00", "S 5.07 2.92 1.49", "S 5.08 2.93 -1.50", "Mo -3.39 -1.95 -0.01", "S -1.69 -2.96 1.49", "S -1.75 -3.01 -1.54", "Mo 0.00 -2.22 -0.10", "S 1.69 -2.96 1.49", "S 1.75 -3.01 -1.54", "S -3.41 0.02 1.48", "S -3.48 -0.01 -1.54"], "landing_from_above": ["Ti 0.00 0.01 1.24", "Mo 3.37 -1.94 -0.01", "Mo 1.91 1.10 -0.14", "S 3.37 0.02 1.48", "S 3.48 -0.03 -1.58", "Mo 5.10 0.96 -0.01", "Mo -1.91 1.10 -0.14", "S 0.00 0.00 -1.24", "Mo -3.38 3.93 -0.01", "S -1.70 2.90 1.48", "S -1.72 3.03 -1.58", "Mo 0.00 3.88 -0.01", "S 1.70 2.90 1.48", "S 1.72 3.03 -1.57", "Mo 3.38 3.93 -0.01", "S 5.06 2.92 1.49", "S 5.07 2.93 -1.49", "Mo -3.37 -1.94 -0.01", "S -1.67 -2.92 1.48", "S -1.77 -3.00 -1.57", "Mo 0.00 -2.20 -0.13", "S 1.67 -2.92 1.48", "S 1.77 -3.00 -1.57", "S -3.37 0.02 1.48", "S -3.48 -0.03 -1.58"], "landing_from_below": ["Ti 0.00 0.78 -1.33", "Mo 3.41 -1.96 -0.01", "Mo 2.05 1.09 0.20", "S 3.59 -0.11 1.60", "S 3.46 0.01 -1.46", "Mo 5.17 0.93 0.01", "Mo -2.05 1.09 0.20", "S 0.00 0.11 1.06", "Mo -3.38 3.90 -0.04", "S -1.74 3.06 1.54", "S -1.62 2.83 -1.51", "Mo 0.00 3.94 -0.01", "S 1.74 3.06 1.54", "S 1.62 2.83 -1.51", "Mo 3.38 3.90 -0.04", "S 5.08 2.92 1.47", "S 5.07 2.88 -1.52", "Mo -3.41 -1.96 -0.01", "S -1.70 -2.93 1.46", "S -1.69 -2.86 -1.56", "Mo 0.00 -2.02 -0.03", "S 1.70 -2.93 1.46", "S 1.69 -2.86 -1.56", "S -3.59 -0.11 1.60", "S -3.46 0.01 -1.46"], "top_of_the_path": ["Ti 1.08 0.62 1.17", "Mo 3.41 -2.08 -0.05", "Mo 2.80 1.62 -0.24", "S 3.44 -0.13 1.47", "S 3.63 -0.18 -1.65", "Mo 5.26 0.75 -0.06", "Mo -1.91 1.10 -0.01", "S 0.08 0.05 -0.85", "Mo -3.40 3.91 0.01", "S -1.73 2.99 1.51", "S -1.76 2.98 -1.53", "Mo -0.10 3.99 -0.05", "S 1.61 3.04 1.47", "S 1.66 3.23 -1.65", "Mo 3.28 4.18 -0.06", "S 4.85 2.80 1.36", "S 4.99 2.88 -1.52", "Mo -3.39 -1.96 0.03", "S -1.71 -2.96 1.53", "S -1.75 -2.97 -1.50", "Mo 0.00 -2.20 -0.01", "S 1.72 -2.99 1.51", "S 1.70 -3.01 -1.53", "S -3.42 0.00 1.53", "S -3.45 -0.03 -1.50"]}, "run_times": ["relaxation with r²SCAN+rVV10 in our DFT code (3 atoms): 6 s on 8 vCPUs (AMD EPYC).", "starting structures, relaxed by the learned potential PET-MAD-S 1.6 (80 atoms): 43 s on 4 vCPUs (AMD EPYC).", "r²SCAN+rVV10 relaxations in our DFT code, with searches for lower electronic states, 27 runs (80 to 81 atoms): 249 to 3,568 s each on 16 vCPUs (AMD EPYC, Intel Xeon).", "a search for resting places and paths, by the learned potential PET-MAD-S 1.6 (81 atoms): 1,034 s on 8 vCPUs (Intel Xeon).", "r²SCAN+rVV10 climbing elastic band in our DFT code, with a search for lower electronic states at its top, 6 runs (81 atoms): 872 to 5,241 s each on 16 vCPUs (AMD EPYC, Intel Xeon).", "single points in our DFT code, with searches for lower electronic states, by r²SCAN+rVV10, rev-vdW-DF2, RPBE, 6 runs (1 to 81 atoms): 459 to 2,997 s each on 16 vCPUs (AMD EPYC, AMD EPYC 9755, Intel Xeon).", "HSE06+rVV10 single point in our DFT code, started from r²SCAN+rVV10's, with searches for lower electronic states, 4 runs (1 to 81 atoms): 15 to 92 s each on one H100.", "single points in our DFT code, with searches for lower electronic states, by r²SCAN+rVV10 (80 atoms): 326 s on 16 vCPUs (Intel Xeon).", "r²SCAN+rVV10 single points of the free atom in our DFT code, from 2 starts of its spin, with searches for lower electronic states (1 atoms): 104 s on 8 vCPUs (AMD EPYC).", "rev-vdW-DF2 single points of the free atom in our DFT code, from 2 starts of its spin, with searches for lower electronic states (1 atoms): 72 s on 8 vCPUs (AMD EPYC).", "RPBE single points of the free atom in our DFT code, from 2 starts of its spin, with searches for lower electronic states (1 atoms): 42 s on 8 vCPUs (AMD EPYC).", "HSE06+rVV10 single points of the free atom in our DFT code, from 2 starts of its spin, with searches for lower electronic states (1 atoms): 213 s on 8 vCPUs (AMD EPYC).", "HSE06+rVV10 single point in our DFT code, started from r²SCAN+rVV10's, with searches for lower electronic states (80 atoms): 38 s on one H200.", "r²SCAN+rVV10 relaxation of the solid metal in our DFT code (2 atoms): 10 s on 8 vCPUs (AMD EPYC)."]}